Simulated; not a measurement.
{"formula": "Y2RuSn", "space_group": "P4/mmm", "property": "orbital make-up of the electronic states", "method": {"name": "r²SCAN, with Löwdin's projections of the states", "program": "our DFT code", "known_error": "In our tests on 61 crystals, our DFT code and VASP agreed within 0.05 eV on a centre and 1 point on a share nine times in ten, but another choice of orbitals often changes a share by 10 to 60% of itself, and typically moves a centre by 0.1 eV, or by 0.3 for an early metal's d and 0.7 for a metal's p."}, "notes": ["Our DFT code projects the states on free atoms' orbitals, made orthogonal by Löwdin's method, and our own script averages over energy, so counts and shares are approximate.", "A shell's centre is the mean energy of the middle 80% of its filled states, over all its element's atoms, and its marks are the means around their 10% and 90% points. Its count includes its share of the bonds, so a formally empty shell has one too.", "Energies are from the Fermi level, and states are counted down to −12 eV, or −17 for Y 4d, Sn 5s and Sn 5p. A shell may have gaps between its marks, so its centre is a mean and needn't be a level. Weight in a distant band can pull a mark far out, and the centre too.", "Densities of states are of both spins, and are converged to about 5%, except beside narrow peaks and in dips. Those at the Fermi level are averaged over about 0.1 eV, so beside a steep edge they take in its tail.", "The rest of the states lies in shells that aren't named, such as most elements' outer s, or in no orbital, as between the atoms. Most metals' empty p shells aren't projected on, so their neighbours' counts and shares take in part of that weight.", "The d shell of Y is wide enough to take in part of the neighbours' states, so its weight in the filled states and at the Fermi level can be too high.", "These states are calculated without spin–orbit coupling, which would split Sn 5p."], "structure": {"cell": {"a": 3.405, "c": 8.062}, "sites": [["Y", "2g", 0, 0, 0.2066], ["Ru", "1c", 0.5, 0.5, 0], ["Sn", "1d", 0.5, 0.5, 0.5]], "relaxed_in": "r²SCAN", "starting_structure": "a calculated one from the Alexandria database"}, "values": {"filled_shells": {"Y 4d": {"electrons_per_atom": 2.0, "centre_eV": -2.03, "lower_mark_eV": -4.4, "upper_mark_eV": -0.6}, "Ru 4d": {"electrons_per_atom": 7.5, "centre_eV": -1.78, "lower_mark_eV": -2.8, "upper_mark_eV": -0.9}, "Sn 5s": {"electrons_per_atom": 1.4, "centre_eV": -7.37, "lower_mark_eV": -9.0, "upper_mark_eV": -3.5}, "Sn 5p": {"electrons_per_atom": 2.8, "centre_eV": -2.39, "lower_mark_eV": -5.2, "upper_mark_eV": -0.6}}, "states_at_the_fermi_level_per_eV_per_atom": 0.38, "mean_states_per_eV_per_atom_in_ranges_from_the_fermi_level": {"−1.5 to 0 eV": 0.9, "−0.3 to 0 eV": 0.39, "0 to 0.3 eV": 0.39, "0 to 1.5 eV": 0.56}, "shares_at_the_fermi_level_percent": {"Y 4d": 34, "Sn 5p": 29, "Ru 4d": 23, "Sn 5s": 6, "the rest": 8}, "states_at_the_fermi_level_per_eV_per_atom_of_its_element": {"Y 4d": 0.26, "Ru 4d": 0.35, "Sn 5s": 0.086, "Sn 5p": 0.43}}, "ground_state": {"method": "r²SCAN", "program": "our DFT code", "energy_above_hull_meV_per_atom": 108, "magnetic_order": "none"}, "notes_on_the_results": {"notes": ["Within 1.5 eV of the Fermi level the density of states, per eV and atom and averaged over about 0.1 eV, is highest (1.59) at the lower end of that range. Within 1.5 eV of the Fermi level it is lowest (0.26) at +0.70 eV."]}, "run_times": {"this_property": ["Our DFT code, r²SCAN single point with density of states (4 atoms, 500 k-points, 2,888-point k-mesh for the density of states): 20 s on 4 vCPUs (AMD EPYC)."]}}